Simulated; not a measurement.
{"subject": "A step of wet etching: the Si–N bond of SiF₃–NHSiH₃, attacked in water by water, helped by NH₄⁺, with 3 further water molecules", "context": "The cluster is a free molecule that stands for one site of silicon nitride, with no lattice to hold it. The etchant is met in ammonium salts. Clusters and etchants are crossed systematically, so this needn't be a workable etch, and one step's rate isn't a film's etch rate.", "cluster_smiles": "F[Si:1](F)(F)[NH:2][SiH3]", "etchant_smiles": "[OH2:3].[NH4+]", "numbered_atoms": "1 is the centre, 2 leaves it, and 3 or an atom like it attacks. Protons on N, O, S and halogens are free to move, so the names are of the starting forms.", "total_charge": 1, "method": {"search": "A learned potential (OrbMol-v2), with a correction for the solvent that we fitted to DFT, searched at random for the complexes, intermediates and saddles, with protons passing directly or by way of the other molecules. It kept only paths on which the named etchant breaks the named bond, though a water may bind the centre too, and which leave the cluster's other bonds whole. So an attack by another of the molecules, on another bond or on a capping group may be faster. Most of that search ran on a quicker network that we taught to copy the potential, which then refined the lowest. All structures are closed shells, so no path by way of radicals, or of the solid's own electrons and holes, was searched.", "structures_and_vibrations": "B3LYP-D4 in PySCF, in a C-PCM continuum of water with SMD's radii (but at least 2 Å for metals), then converged the lowest candidates, followed each saddle downhill to both its ends by relaxations in short steps, and gave the vibrations, by differences of its forces. Its basis is def2-SVP on H to F, and def2-TZVP on heavier atoms without the main groups' f functions, with diffuse functions on N, chalcogens and halogens. Every structure, vibration and energy here is from DFT or beyond. ", "energies": "Final energies are single points by PySCF, in the def2-TZVPD basis with density fitting, in SMD's continuum of water at 25 °C, with SMD18's radii for Br and I and at least 2 Å for each metal. Elements past Kr have def2's scalar-relativistic core potentials, and there is no other relativity, no spin–orbit coupling and no counterpoise correction. The second continuum is C-PCM, with 1.2 times the van der Waals radii (1.32 Å for H, and at least 2.4 Å for metals) and no surface tensions. The values in a vacuum are on the same structures. There most ions with two or more negative charges don't bind their last electrons, which only the basis holds in. CCSD(T) is a composite estimate of its basis limit in a vacuum, with ωB97M-V's solvation energy added: Hartree–Fock in quadruple zeta, MP2's correlation extrapolated from triple and quadruple zeta (both by PySCF), and Psi4's DLPNO-CCSD(T) less its local MP2 in triple zeta, with its normal cut-offs, but for a tight one on pairs and looser ones on triples. The bases are jun-cc-pV(n+d)Z for H, B to F and Al to Cl, cc-pwCVnZ for the d block, and aug-cc-pwCVnZ less its highest diffuse shell for the heavier p block, with core potentials from Cu on. The d block's outer cores and the heavier p block's d shells are correlated, and other cores are frozen. On 14 small reactions of ours, the local approximation was 0.014 eV (0.6% of their mean size) from canonical CCSD(T) on average, and at most 0.04 eV (3%), and bound every complex a little too weakly.", "charges_and_bond_orders": "Charges, Wiberg's bond orders (both in intrinsic atomic orbitals) and frontier levels are ωB97M-V's in SMD. Atoms are numbered by their lines in that point's own structure, and angles are in degrees.", "free_energies": "A free energy adds to each method's energy the zero-point and thermal terms of a rigid rotor and harmonic oscillator, with Grimme's free-rotor entropy for soft modes, at 1 mol/L. Each state is the lowest arrangement that was found for it, with no symmetry number or entropy of conformers, so values are for one bond. Changes of conformer and of hydrogen bonds, the moves of protons away from an intermediate's centre or within the reactants' and products' complexes, and a metal's uptake of water are all taken to be fast.", "barriers_and_rates": "The barrier is the largest rise in free energy along the path, from the separate reactants, their complex, or any intermediate that is reached before that rise's top. B3LYP-D4, with estimated thermal terms, judges which minima off the path are so reached. But where such a minimum seemed deep enough to raise the barrier, and its way in lay within about 30 kJ/mol of that top, ωB97M-V at 25 °C settles it for all methods. Every method's barrier is along the path that is lowest by ωB97M-V, which needn't be its own lowest. Rates are Eyring's, with no tunnelling or recrossing. The continuum is that of pure water at 25 °C at every temperature, which is a rough stand-in for a hot or concentrated bath, and its own entropy is counted in the energy. Bringing molecules together costs a gas's entropy here, so a barrier from the separate reactants probably grows too fast with temperature, by roughly 15 kJ/mol in 100 K, and these rates give no reliable activation energy."}, "known_errors": "These calculations missed their check against measurements, in every method. On 31 measured rates of molecules in water, ωB97M-V's barriers are 13 kJ/mol (17%) off on average, which is over a hundredfold in rate. It orders 49 of 53 clearly different pairs of molecules' rates rightly, but its differences are about as far off as the measured ones are large. Against 19 etch rates of Si, Ge and their compounds, each taken as one site's barrier, it's 27 kJ/mol (30%) off, and orders only 16 of 21 clear pairs rightly, so it doesn't predict selectivities. Its 22 activation energies are 30 kJ/mol (51%) too low on average. No molecule tested an oxidation, fluoride's attack on Si, or any bond of Si or Ge but Si–O, and nothing tested HfO₂, ZrO₂, a low-k film or any III–V compound but AlN. For Si–N bonds, ωB97M-V's barriers are 38 kJ/mol (40%) too low on average against six etch rates of silicon nitride, and they wrongly make it faster than silica in dilute HF. Water's own path also runs in such a bath, so a barrier above water's doesn't mean that this etchant slows the step. In our own tests, three new searches in place of the one, with an earlier and less thorough way of following them up, moved 102 barriers by 4 kJ/mol (6%) on average, 13 of them by over 10, and by at most 26. Converging and vibrating the structures again in a triple-zeta basis on every atom moved 21 smaller cases' barriers by 1.2 kJ/mol (1.4%) on average, and by at most 4. The forces leave out the grid's response. Adding it, on a finer grid, moved 34 structures' free energies by 0.3 kJ/mol on average (0.4% of a typical barrier), and by at most 3.", "separate_reactants": {"about": "The zero of every level is the cluster alone at 1 mol/L, and the etchant together with its waters at 1 mol/L, each in the continuum. The etchant's waters are arranged as in a further search, for forms with fewer hydrogen bonds, whose softer vibrations lower the free energy. ", "cluster": {"centre": "Si2", "centre's_charge": 2.09, "centre's_neighbours": [{"atoms": "Si2–N5", "group": "NH(Si), which leaves", "length_ang": 1.665, "bond_order": 0.86, "charge": -1.22, "hydrogen_bonds_accepted": 0}, {"atoms": "Si2–F1", "group": "F", "length_ang": 1.595, "bond_order": 0.65, "charge": -0.57, "hydrogen_bonds_accepted": 0, "angle_from_the_leaving_atom": 115}, {"atoms": "Si2–F3", "group": "F", "length_ang": 1.59, "bond_order": 0.65, "charge": -0.57, "hydrogen_bonds_accepted": 0, "angle_from_the_leaving_atom": 111}, {"atoms": "Si2–F4", "group": "F", "length_ang": 1.592, "bond_order": 0.65, "charge": -0.57, "hydrogen_bonds_accepted": 0, "angle_from_the_leaving_atom": 113}], "highest_filled_eV": -10.574, "lowest_empty_eV": 0.729, "imaginary_modes_counted_as_real_per_cm": ["52i"]}, "etchant_with_its_waters": {"molecules": "NH₄⁺ + 4 H₂O", "highest_filled_eV": -11.827, "imaginary_modes_counted_as_real_per_cm": ["42i", "26i", "24i"]}}, "mechanism": "associative: the centre takes a new group, and the bond breaks afterwards", "lowest_path_found": [{"point": "the reactants' complex", "molecules": "Si₂H₄NF₃ + NH₄⁺ + 4 H₂O", "free_energy_at_25_C_kJ_per_mol": {"ωB97M-V": 35.8, "PBE0-D3(BJ)": 28.8, "r²SCAN-D4": 26.1, "LC-ωPBE-D3(BJ)": 35.2, "ωB97M-V in C-PCM": 40.6}, "energy_without_thermal_terms_by_ωB97M-V_kJ_per_mol": -44.1, "centre": "Si2", "centre's_charge": 2.07, "centre's_neighbours": [{"atoms": "Si2–N5", "group": "NH(Si), which leaves", "length_ang": 1.661, "bond_order": 0.87, "charge": -1.23, "hydrogen_bonds_accepted": 0}, {"atoms": "Si2–F1", "group": "F", "length_ang": 1.595, "bond_order": 0.65, "charge": -0.57, "hydrogen_bonds_accepted": 0, "angle_from_the_leaving_atom": 113}, {"atoms": "Si2–F3", "group": "F", "length_ang": 1.597, "bond_order": 0.64, "charge": -0.57, "hydrogen_bonds_accepted": 0, "angle_from_the_leaving_atom": 115}, {"atoms": "Si2–F4", "group": "F", "length_ang": 1.591, "bond_order": 0.66, "charge": -0.57, "hydrogen_bonds_accepted": 0, "angle_from_the_leaving_atom": 112}]}, {"point": "saddle 1", "what": "Between the two ends of its descents, Si2–O9 forms.", "unstable_mode_per_cm": "47i", "that_mode_mostly_changes": ["Si2–O9"], "free_energy_at_25_C_kJ_per_mol": {"ωB97M-V": 40.0, "PBE0-D3(BJ)": 39.6, "r²SCAN-D4": 32.0, "LC-ωPBE-D3(BJ)": 43.9, "ωB97M-V in C-PCM": 45.1}, "energy_without_thermal_terms_by_ωB97M-V_kJ_per_mol": -44.3, "centre": "Si2", "centre's_charge": 2.03, "centre's_neighbours": [{"atoms": "Si2–N5", "group": "NH(Si), which leaves", "length_ang": 1.675, "bond_order": 0.85, "charge": -1.2, "hydrogen_bonds_accepted": 0}, {"atoms": "Si2–F1", "group": "F", "length_ang": 1.615, "bond_order": 0.61, "charge": -0.59, "hydrogen_bonds_accepted": 0, "angle_from_the_leaving_atom": 104}, {"atoms": "Si2–F3", "group": "F", "length_ang": 1.598, "bond_order": 0.64, "charge": -0.57, "hydrogen_bonds_accepted": 0, "angle_from_the_leaving_atom": 119}, {"atoms": "Si2–F4", "group": "F", "length_ang": 1.6, "bond_order": 0.64, "charge": -0.57, "hydrogen_bonds_accepted": 0, "angle_from_the_leaving_atom": 120}, {"atoms": "Si2–O9", "group": "OH₂", "length_ang": 2.536, "bond_order": 0.13, "charge": -0.74, "hydrogen_bonds_accepted": 1, "angle_from_the_leaving_atom": 80}], "other_imaginary_modes_counted_as_real_per_cm": ["6i"]}, {"point": "intermediate 1", "what": "an adduct", "molecules": "Si₂H₆NOF₃ + NH₄⁺ + 3 H₂O", "free_energy_at_25_C_kJ_per_mol": {"ωB97M-V": 26.2, "PBE0-D3(BJ)": 21.3, "r²SCAN-D4": 13.2, "LC-ωPBE-D3(BJ)": 23.3, "ωB97M-V in C-PCM": 37.1}, "energy_without_thermal_terms_by_ωB97M-V_kJ_per_mol": -66.2, "centre": "Si2", "centre's_charge": 1.98, "centre's_neighbours": [{"atoms": "Si2–N5", "group": "NH(Si), which leaves", "length_ang": 1.723, "bond_order": 0.76, "charge": -1.2, "hydrogen_bonds_accepted": 1}, {"atoms": "Si2–F1", "group": "F", "length_ang": 1.635, "bond_order": 0.61, "charge": -0.59, "hydrogen_bonds_accepted": 0, "angle_from_the_leaving_atom": 123}, {"atoms": "Si2–F3", "group": "F", "length_ang": 1.688, "bond_order": 0.52, "charge": -0.65, "hydrogen_bonds_accepted": 0, "angle_from_the_leaving_atom": 93}, {"atoms": "Si2–F4", "group": "F", "length_ang": 1.693, "bond_order": 0.5, "charge": -0.64, "hydrogen_bonds_accepted": 0, "angle_from_the_leaving_atom": 92}, {"atoms": "Si2–O7", "group": "OH₂", "length_ang": 1.742, "bond_order": 0.55, "charge": -0.72, "hydrogen_bonds_accepted": 0, "angle_from_the_leaving_atom": 121}]}, {"point": "saddle 2", "what": "Between the two ends of its descents, H17 moves from O7 to O9.", "unstable_mode_per_cm": "411i", "that_mode_mostly_changes": ["O7–H17", "O9–H17"], "free_energy_at_25_C_kJ_per_mol": {"ωB97M-V": 34.7, "PBE0-D3(BJ)": 28.1, "r²SCAN-D4": 16.0, "LC-ωPBE-D3(BJ)": 31.1, "ωB97M-V in C-PCM": 48.3}, "energy_without_thermal_terms_by_ωB97M-V_kJ_per_mol": -57.5, "note": "By ωB97M-V, with the thermal terms, it lies under a neighbouring minimum, and so is no barrier from that side.", "centre": "Si2", "centre's_charge": 1.97, "centre's_neighbours": [{"atoms": "Si2–N5", "group": "NH(Si), which leaves", "length_ang": 1.737, "bond_order": 0.74, "charge": -1.18, "hydrogen_bonds_accepted": 1}, {"atoms": "Si2–F1", "group": "F", "length_ang": 1.704, "bond_order": 0.49, "charge": -0.64, "hydrogen_bonds_accepted": 0, "angle_from_the_leaving_atom": 90}, {"atoms": "Si2–F3", "group": "F", "length_ang": 1.699, "bond_order": 0.51, "charge": -0.65, "hydrogen_bonds_accepted": 0, "angle_from_the_leaving_atom": 92}, {"atoms": "Si2–F4", "group": "F", "length_ang": 1.639, "bond_order": 0.6, "charge": -0.6, "hydrogen_bonds_accepted": 0, "angle_from_the_leaving_atom": 123}, {"atoms": "Si2–O7", "group": "OH", "length_ang": 1.714, "bond_order": 0.6, "charge": -0.79, "hydrogen_bonds_accepted": 1, "angle_from_the_leaving_atom": 122}], "other_changing_bonds": [{"atoms": "O7–H17", "length_ang": 1.246, "bond_order": 0.38}, {"atoms": "O9–H17", "length_ang": 1.174, "bond_order": 0.45}]}, {"point": "intermediate 2", "what": "an adduct", "molecules": "Si₂H₅NOF₃⁻ + H₃O⁺ + NH₄⁺ + 2 H₂O", "free_energy_at_25_C_kJ_per_mol": {"ωB97M-V": 36.1, "PBE0-D3(BJ)": 29.0, "r²SCAN-D4": 19.9, "LC-ωPBE-D3(BJ)": 34.2, "ωB97M-V in C-PCM": 52.6}, "energy_without_thermal_terms_by_ωB97M-V_kJ_per_mol": -66.6, "centre": "Si2", "centre's_charge": 1.96, "centre's_neighbours": [{"atoms": "Si2–N5", "group": "NH(Si), which leaves", "length_ang": 1.756, "bond_order": 0.69, "charge": -1.17, "hydrogen_bonds_accepted": 1}, {"atoms": "Si2–F1", "group": "F", "length_ang": 1.639, "bond_order": 0.6, "charge": -0.6, "hydrogen_bonds_accepted": 0, "angle_from_the_leaving_atom": 120}, {"atoms": "Si2–F3", "group": "F", "length_ang": 1.712, "bond_order": 0.49, "charge": -0.64, "hydrogen_bonds_accepted": 0, "angle_from_the_leaving_atom": 90}, {"atoms": "Si2–F4", "group": "F", "length_ang": 1.72, "bond_order": 0.48, "charge": -0.63, "hydrogen_bonds_accepted": 1, "angle_from_the_leaving_atom": 91}, {"atoms": "Si2–O11", "group": "OH", "length_ang": 1.68, "bond_order": 0.69, "charge": -0.88, "hydrogen_bonds_accepted": 1, "angle_from_the_leaving_atom": 122}]}, {"point": "saddle 3", "what": "Between the two ends of its descents, H20 moves from O10 to N5.", "unstable_mode_per_cm": "984i", "that_mode_mostly_changes": ["N5–H20", "O10–H20"], "free_energy_at_25_C_kJ_per_mol": {"ωB97M-V": 32.2, "PBE0-D3(BJ)": 21.6, "r²SCAN-D4": 11.4, "LC-ωPBE-D3(BJ)": 26.1, "ωB97M-V in C-PCM": 41.6}, "energy_without_thermal_terms_by_ωB97M-V_kJ_per_mol": -59.5, "note": "By ωB97M-V, with the thermal terms, it lies under a neighbouring minimum, and so is no barrier from that side.", "centre": "Si2", "centre's_charge": 1.98, "centre's_neighbours": [{"atoms": "Si2–N5", "group": "NH(Si), which leaves", "length_ang": 1.796, "bond_order": 0.62, "charge": -1.08, "hydrogen_bonds_accepted": 1}, {"atoms": "Si2–F1", "group": "F", "length_ang": 1.737, "bond_order": 0.46, "charge": -0.62, "hydrogen_bonds_accepted": 1, "angle_from_the_leaving_atom": 88}, {"atoms": "Si2–F3", "group": "F", "length_ang": 1.681, "bond_order": 0.52, "charge": -0.64, "hydrogen_bonds_accepted": 0, "angle_from_the_leaving_atom": 91}, {"atoms": "Si2–F4", "group": "F", "length_ang": 1.631, "bond_order": 0.61, "charge": -0.59, "hydrogen_bonds_accepted": 0, "angle_from_the_leaving_atom": 118}, {"atoms": "Si2–O7", "group": "OH", "length_ang": 1.667, "bond_order": 0.71, "charge": -0.88, "hydrogen_bonds_accepted": 1, "angle_from_the_leaving_atom": 121}], "other_changing_bonds": [{"atoms": "N5–H20", "length_ang": 1.32, "bond_order": 0.41}, {"atoms": "O10–H20", "length_ang": 1.21, "bond_order": 0.43}]}, {"point": "intermediate 3", "what": "an adduct", "molecules": "Si₂H₆NOF₃ + NH₄⁺ + 3 H₂O", "free_energy_at_25_C_kJ_per_mol": {"ωB97M-V": -3.0, "PBE0-D3(BJ)": -4.8, "r²SCAN-D4": -14.9, "LC-ωPBE-D3(BJ)": -3.8, "ωB97M-V in C-PCM": 2.7}, "energy_without_thermal_terms_by_ωB97M-V_kJ_per_mol": -99.6, "centre": "Si2", "centre's_charge": 2.0, "centre's_neighbours": [{"atoms": "Si2–N5", "group": "NH₂(Si), which leaves", "length_ang": 1.962, "bond_order": 0.44, "charge": -0.94, "hydrogen_bonds_accepted": 0}, {"atoms": "Si2–F1", "group": "F", "length_ang": 1.626, "bond_order": 0.6, "charge": -0.59, "hydrogen_bonds_accepted": 0, "angle_from_the_leaving_atom": 87}, {"atoms": "Si2–F3", "group": "F", "length_ang": 1.684, "bond_order": 0.54, "charge": -0.6, "hydrogen_bonds_accepted": 1, "angle_from_the_leaving_atom": 177}, {"atoms": "Si2–F4", "group": "F", "length_ang": 1.629, "bond_order": 0.6, "charge": -0.59, "hydrogen_bonds_accepted": 0, "angle_from_the_leaving_atom": 87}, {"atoms": "Si2–O7", "group": "OH", "length_ang": 1.638, "bond_order": 0.74, "charge": -0.9, "hydrogen_bonds_accepted": 1, "angle_from_the_leaving_atom": 88}]}, {"point": "held point 1", "what": "No lower saddle was found for this part, in which Si2–N5 breaks. In its place this is the structure relaxed with Si2–N5 held apart, from which DFT falls to the bonded side when it's let go.", "force_left_on_that_bond_eV_per_ang": 0.11, "free_energy_at_25_C_kJ_per_mol": {"ωB97M-V": 12.9, "PBE0-D3(BJ)": 9.2, "r²SCAN-D4": -0.5, "LC-ωPBE-D3(BJ)": 14.8, "ωB97M-V in C-PCM": 19.7}, "energy_without_thermal_terms_by_ωB97M-V_kJ_per_mol": -66.4, "centre": "Si2", "centre's_charge": 2.12, "centre's_neighbours": [{"atoms": "Si2–N5", "group": "NH₂(Si), which leaves", "length_ang": 3.416, "bond_order": 0, "charge": -1.03, "hydrogen_bonds_accepted": 0}, {"atoms": "Si2–F1", "group": "F", "length_ang": 1.594, "bond_order": 0.65, "charge": -0.58, "hydrogen_bonds_accepted": 0, "angle_from_the_leaving_atom": 173}, {"atoms": "Si2–F3", "group": "F", "length_ang": 1.592, "bond_order": 0.64, "charge": -0.57, "hydrogen_bonds_accepted": 0, "angle_from_the_leaving_atom": 72}, {"atoms": "Si2–F4", "group": "F", "length_ang": 1.589, "bond_order": 0.65, "charge": -0.57, "hydrogen_bonds_accepted": 0, "angle_from_the_leaving_atom": 71}, {"atoms": "Si2–O7", "group": "OH", "length_ang": 1.58, "bond_order": 0.87, "charge": -0.94, "hydrogen_bonds_accepted": 0, "angle_from_the_leaving_atom": 77}]}, {"point": "the products' complex", "molecules": "SiH₂O₂F₃⁻ + SiH₆N⁺ + NH₄⁺ + 2 H₂O", "free_energy_at_25_C_kJ_per_mol": {"ωB97M-V": -31.4, "PBE0-D3(BJ)": -35.0, "r²SCAN-D4": -45.0, "LC-ωPBE-D3(BJ)": -34.0, "ωB97M-V in C-PCM": -29.4}, "energy_without_thermal_terms_by_ωB97M-V_kJ_per_mol": -130.4, "centre": "Si2", "centre's_charge": 2.0, "centre's_neighbours": [{"atoms": "Si2–N5", "group": "NH₃(Si), which leaves", "length_ang": 3.881, "bond_order": 0, "charge": -0.79, "hydrogen_bonds_accepted": 0}, {"atoms": "Si2–F1", "group": "F", "length_ang": 1.703, "bond_order": 0.51, "charge": -0.65, "hydrogen_bonds_accepted": 0}, {"atoms": "Si2–F3", "group": "F", "length_ang": 1.638, "bond_order": 0.59, "charge": -0.6, "hydrogen_bonds_accepted": 0}, {"atoms": "Si2–F4", "group": "F", "length_ang": 1.707, "bond_order": 0.48, "charge": -0.62, "hydrogen_bonds_accepted": 1}, {"atoms": "Si2–O7", "group": "OH", "length_ang": 1.672, "bond_order": 0.69, "charge": -0.89, "hydrogen_bonds_accepted": 1}, {"atoms": "Si2–O9", "group": "OH", "length_ang": 1.675, "bond_order": 0.68, "charge": -0.89, "hydrogen_bonds_accepted": 1}]}], "barrier": {"at_25_C_kJ_per_mol": {"ωB97M-V": 40.0, "PBE0-D3(BJ)": 39.6, "r²SCAN-D4": 32.0, "LC-ωPBE-D3(BJ)": 43.9, "ωB97M-V in C-PCM": 52.6}, "range_over_the_methods_kJ_per_mol": 20.6, "that_range_as_percent_of_ωB97M-V's_barrier": 51, "by_ωB97M-V_it_runs": "from the separate reactants to saddle 1", "its_parts_by_ωB97M-V_kJ_per_mol": {"energy_in_a_vacuum": 16.9, "the_continuum": -61.3, "zero_point_energy": 19.6, "thermal_enthalpy": -9.3, "minus_T_times_entropy": 74.1}, "the_same_rise_by_the_structures'_B3LYP-D4_kJ_per_mol": 35.8}, "rates": [{"celsius": 25, "barrier_by_ωB97M-V_kJ_per_mol": 40.0, "log10_of_the_rate_per_second_with_1_mol_per_L_of_etchant": {"ωB97M-V": 5.8, "PBE0-D3(BJ)": 5.9, "r²SCAN-D4": 7.2, "LC-ωPBE-D3(BJ)": 5.1, "ωB97M-V in C-PCM": 3.6}, "log10_of_the_dilute_rate_constant_from_the_separate_reactants_by_ωB97M-V_L_per_mol_s": 5.8}, {"celsius": 80, "barrier_by_ωB97M-V_kJ_per_mol": 53.1, "log10_of_the_rate_per_second_with_1_mol_per_L_of_etchant": {"ωB97M-V": 5.0, "PBE0-D3(BJ)": 5.1, "r²SCAN-D4": 6.2, "LC-ωPBE-D3(BJ)": 4.4, "ωB97M-V in C-PCM": 2.9}}], "other_minima": [{"point": "intermediate 4", "what": "an adduct", "molecules": "Si₂H₈NO₂F₃ + NH₄⁺ + 2 H₂O", "free_energy_at_25_C_kJ_per_mol": {"ωB97M-V": -9.6, "PBE0-D3(BJ)": -5.1, "r²SCAN-D4": -19.0, "LC-ωPBE-D3(BJ)": -12.0, "ωB97M-V in C-PCM": -4.5}, "energy_without_thermal_terms_by_ωB97M-V_kJ_per_mol": -108.1, "centre": "Si2", "centre's_charge": 1.94, "centre's_neighbours": [{"atoms": "Si2–N5", "group": "NH₂(Si), which leaves", "length_ang": 1.981, "bond_order": 0.43, "charge": -0.93, "hydrogen_bonds_accepted": 0}, {"atoms": "Si2–F1", "group": "F", "length_ang": 1.684, "bond_order": 0.53, "charge": -0.64, "hydrogen_bonds_accepted": 0, "angle_from_the_leaving_atom": 86}, {"atoms": "Si2–F3", "group": "F", "length_ang": 1.684, "bond_order": 0.51, "charge": -0.64, "hydrogen_bonds_accepted": 0, "angle_from_the_leaving_atom": 87}, {"atoms": "Si2–F4", "group": "F", "length_ang": 1.681, "bond_order": 0.51, "charge": -0.64, "hydrogen_bonds_accepted": 0, "angle_from_the_leaving_atom": 88}, {"atoms": "Si2–O7", "group": "OH₂", "length_ang": 1.884, "bond_order": 0.39, "charge": -0.7, "hydrogen_bonds_accepted": 0, "angle_from_the_leaving_atom": 86}, {"atoms": "Si2–O9", "group": "OH", "length_ang": 1.724, "bond_order": 0.61, "charge": -0.89, "hydrogen_bonds_accepted": 1, "angle_from_the_leaving_atom": 178}]}], "ways_into_side_wells": [{"from": "intermediate 3", "to": "intermediate 4", "point": "saddle 4", "what": "Between the two ends of its descents, Si2–O11 forms.", "unstable_mode_per_cm": "75i", "that_mode_mostly_changes": ["Si2–O11"], "free_energy_at_25_C_kJ_per_mol": {"ωB97M-V": 17.1, "PBE0-D3(BJ)": 23.5, "r²SCAN-D4": 10.1, "LC-ωPBE-D3(BJ)": 20.4, "ωB97M-V in C-PCM": 21.7}, "energy_without_thermal_terms_by_ωB97M-V_kJ_per_mol": -78.4, "centre": "Si2", "centre's_charge": 1.97, "centre's_neighbours": [{"atoms": "Si2–N5", "group": "NH₂(Si), which leaves", "length_ang": 1.949, "bond_order": 0.45, "charge": -0.94, "hydrogen_bonds_accepted": 0}, {"atoms": "Si2–F1", "group": "F", "length_ang": 1.659, "bond_order": 0.55, "charge": -0.6, "hydrogen_bonds_accepted": 0, "angle_from_the_leaving_atom": 86}, {"atoms": "Si2–F3", "group": "F", "length_ang": 1.672, "bond_order": 0.56, "charge": -0.62, "hydrogen_bonds_accepted": 0, "angle_from_the_leaving_atom": 170}, {"atoms": "Si2–F4", "group": "F", "length_ang": 1.637, "bond_order": 0.58, "charge": -0.61, "hydrogen_bonds_accepted": 0, "angle_from_the_leaving_atom": 93}, {"atoms": "Si2–O10", "group": "OH", "length_ang": 1.659, "bond_order": 0.73, "charge": -0.94, "hydrogen_bonds_accepted": 0, "angle_from_the_leaving_atom": 86}, {"atoms": "Si2–O11", "group": "OH₂", "length_ang": 2.703, "bond_order": 0.09, "charge": -0.74, "hydrogen_bonds_accepted": 1, "angle_from_the_leaving_atom": 86}]}], "net_reaction": {"about": "That bond's reaction with the neutral reagent, between separate molecules in the continuum with no explicit water, each at 1 mol/L but for water, which is pure. Against eight measured equilibria, ωB97M-V's net reactions are 28 kJ/mol (109%) too favourable for the four in which HF replaces a borate's OH, and 6 (47%) off on average for the rest.", "smiles": "F[Si](F)(F)N[SiH3] + O >> N[SiH3] + O[Si](F)(F)F", "free_energy_at_25_C_kJ_per_mol": {"ωB97M-V": -30.4, "PBE0-D3(BJ)": -28.5, "r²SCAN-D4": -34.3, "LC-ωPBE-D3(BJ)": -26.5, "CCSD(T)": -30.7, "ωB97M-V in C-PCM": -35.9}, "energy_without_thermal_terms_by_ωB97M-V_kJ_per_mol": -14.7}, "other_saddles_or_held_points": {"about": "These are the structures' own B3LYP-D4 energies, with no thermal terms, above the reactants' complex. None is on the paths above.", "list": [{"between": ["the products' complex", "intermediate 4"], "is_a_saddle": true, "energy_kJ_per_mol": -4.9, "changing_bonds_ang": ["Si–N 2.97"]}, {"between": ["the reactants' complex", "intermediate 2"], "is_a_saddle": true, "energy_kJ_per_mol": 19.3, "changing_bonds_ang": ["Si–O 2.28"]}]}, "starts_in_the_search": 10543, "series": ["Si–NHSiH₃, with NH₂ or F on the centre, in which what changes is the number of F groups on the centre", "Si–NHSiH₃, with OH or F on the centre, in which what changes is the number of F groups on the centre", "SiF–NHSiH₃, with F or NHSiH₃ on the centre, in which what changes is the number of NHSiH₃ groups on the centre", "SiF₃ bound to N, in which what changes is the group that leaves", "SiF₃ bound to SiH₃ through a bridge, in which what changes is the bridge", "SiF₃–NHSiH₃ with each etchant"], "structures_ang": {"the separate cluster": ["F -2.493 -0.786 0.443", "Si -0.960 -1.150 0.191", "F -0.866 -1.523 -1.352", "F -0.737 -2.488 1.025", "N 0.131 0.044 0.590", "Si 0.981 1.204 -0.412", "H 0.312 0.137 1.595", "H 0.671 2.580 0.040", "H 0.517 0.998 -1.800", "H 2.444 0.985 -0.320"], "the reactants' complex": ["F 0.321 -1.751 3.484", "Si 0.191 -1.377 1.939", "F 1.405 -2.168 1.266", "F -1.131 -2.080 1.400", "N 0.170 0.260 1.661", "Si 1.167 1.525 2.332", "O -2.544 -1.248 -1.369", "N 1.902 0.010 -1.481", "O 0.301 2.313 -1.489", "O -1.832 1.146 -0.227", "O 0.078 -2.084 -1.798", "H -0.563 0.581 0.999", "H 1.975 2.179 1.275", "H 0.321 2.551 2.986", "H 2.065 0.890 3.325", "H -3.047 -1.816 -0.763", "H -3.078 -1.211 -2.179", "H 2.529 0.013 -2.292", "H 2.465 -0.078 -0.629", "H 1.357 0.908 -1.455", "H 1.237 -0.799 -1.554", "H 0.635 3.018 -0.914", "H -0.513 1.977 -1.040", "H -2.172 0.323 -0.654", "H -2.611 1.635 0.076", "H 0.226 -2.884 -1.272", "H -0.858 -1.831 -1.627"], "saddle 1": ["F 3.117 -0.281 -2.381", "Si 2.385 -0.529 -0.963", "F 3.514 -0.042 0.059", "F 2.339 -2.128 -0.945", "N 0.964 0.350 -1.079", "Si 0.237 1.144 -2.456", "O -0.962 2.103 0.811", "N -1.081 -2.138 0.306", "O 1.346 -1.108 1.277", "O -2.753 0.151 -0.002", "O 0.798 1.127 2.640", "H 0.455 0.512 -0.210", "H 0.724 0.491 -3.691", "H 0.573 2.589 -2.506", "H -1.234 1.002 -2.356", "H -1.668 1.462 0.564", "H -1.425 2.926 1.030", "H -1.521 -2.844 0.904", "H -1.727 -1.326 0.188", "H -0.182 -1.814 0.736", "H -0.888 -2.553 -0.612", "H 1.179 -0.321 1.868", "H 1.921 -1.704 1.780", "H -2.963 0.313 -0.937", "H -3.613 0.103 0.446", "H 0.112 1.519 2.040", "H 0.353 0.998 3.490"], "intermediate 1": ["F 2.034 2.676 1.393", "Si 1.322 1.354 0.744", "F 2.553 1.239 -0.405", "F -0.009 1.563 1.768", "N 1.585 -0.246 1.326", "Si 0.825 -0.985 2.709", "O 0.234 1.672 -0.579", "N 0.112 -1.624 -1.147", "O -2.461 -1.171 0.008", "O 0.695 0.653 -2.928", "O -2.251 1.500 -0.447", "H 2.450 -0.688 1.016", "H 1.497 -2.293 2.914", "H -0.618 -1.230 2.468", "H 0.960 -0.187 3.953", "H -0.816 1.636 -0.470", "H 0.483 1.392 -1.517", "H 0.311 -2.582 -1.454", "H 0.287 -0.958 -1.923", "H -3.262 -1.624 -0.300", "H 0.727 -1.373 -0.355", "H -0.876 -1.545 -0.826", "H -2.380 -1.404 0.948", "H 1.587 0.729 -3.306", "H 0.089 0.935 -3.632", "H -2.430 0.548 -0.235", "H -2.647 2.013 0.275"], "saddle 2": ["F -1.046 -0.445 -2.453", "Si -0.749 -1.246 -0.979", "F -0.378 -2.059 0.466", "F -1.211 -2.664 -1.660", "N -1.866 -0.184 -0.177", "Si -3.114 0.739 -0.972", "O 0.906 -0.845 -1.171", "N 1.073 -0.125 2.419", "O 1.543 1.466 -1.445", "O 0.039 1.903 0.655", "O 2.726 -1.639 0.644", "H -2.079 -0.443 0.787", "H -4.024 1.228 0.097", "H -2.554 1.914 -1.681", "H -3.914 -0.056 -1.937", "H 1.546 -1.207 -0.499", "H 1.244 0.331 -1.401", "H 1.502 0.185 3.298", "H 0.754 0.700 1.869", "H -0.712 1.313 0.403", "H 0.264 -0.721 2.627", "H 1.758 -0.672 1.858", "H 1.209 1.864 -2.267", "H -0.355 2.740 0.948", "H 1.012 1.858 -0.684", "H 2.798 -2.591 0.820", "H 3.627 -1.346 0.433"], "intermediate 2": ["F -2.459 2.422 1.299", "Si -1.773 1.205 0.441", "F -3.272 0.379 0.422", "F -0.282 2.063 0.462", "N -1.028 -0.151 1.272", "Si -1.945 -1.351 2.168", "O 0.406 -1.539 -0.588", "N 2.165 1.413 -0.714", "O 2.813 -1.224 0.365", "O 0.285 0.111 -2.533", "O -1.780 1.337 -1.234", "H 0.389 -0.965 -1.445", "H -2.622 -2.288 1.244", "H -0.956 -2.109 2.976", "H -2.946 -0.758 3.089", "H -0.182 -1.043 0.091", "H 1.350 -1.500 -0.218", "H 1.337 1.737 -0.180", "H 1.838 1.133 -1.651", "H 2.571 0.579 -0.249", "H 2.863 2.160 -0.784", "H 3.521 -1.758 -0.032", "H 2.886 -1.366 1.323", "H 0.048 -0.205 -3.419", "H -0.490 0.633 -2.201", "H -2.582 0.977 -1.642", "H -0.155 0.108 1.739"], "saddle 3": ["F -0.209 -1.174 -1.637", "Si -0.402 -2.137 -0.205", "F -0.621 -3.054 1.187", "F -1.015 -3.330 -1.133", "N -1.521 -0.877 0.419", "Si -2.547 0.069 -0.700", "O 1.238 -2.069 0.093", "N 1.339 1.150 -2.016", "O 0.621 2.770 0.209", "O -0.178 0.754 1.808", "O 1.936 -0.712 2.403", "H -2.092 -1.272 1.175", "H -1.750 1.177 -1.263", "H -3.096 -0.788 -1.772", "H -3.650 0.611 0.125", "H 1.845 -1.245 3.208", "H 1.763 -1.610 -0.579", "H 1.106 1.790 -1.224", "H 1.120 1.607 -2.908", "H -0.802 -0.017 1.115", "H 0.784 0.279 -1.926", "H 2.339 0.922 -1.994", "H -0.104 3.387 0.013", "H 0.132 1.518 1.247", "H 0.645 0.266 2.122", "H 1.788 -1.337 1.656", "H 1.331 3.323 0.575"], "intermediate 3": ["F 2.783 0.760 -1.364", "Si 1.303 0.290 -0.882", "F 1.793 -1.321 -0.844", "F 0.223 -0.032 -2.058", "N 0.768 2.171 -1.034", "Si 1.310 3.299 0.286", "O 0.833 0.354 0.686", "N -2.360 -1.497 -0.682", "O 0.821 -1.835 2.210", "O -0.127 -3.146 -0.050", "O -1.927 0.688 1.042", "H -0.259 2.202 -1.092", "H 0.308 3.218 1.362", "H 1.353 4.655 -0.302", "H 2.651 2.869 0.723", "H -0.946 0.696 1.002", "H -2.199 1.555 0.705", "H -3.260 -1.957 -0.507", "H -2.321 -1.210 -1.666", "H 1.083 2.521 -1.948", "H -2.267 -0.654 -0.065", "H -1.580 -2.163 -0.483", "H 0.401 -2.459 1.577", "H 0.617 -2.722 -0.520", "H 0.900 -0.467 1.254", "H 0.180 -1.726 2.929", "H -0.084 -4.088 -0.275"], "held point 1": ["F 1.426 -2.871 3.423", "Si 1.398 -1.751 2.290", "F 0.052 -0.938 2.540", "F 2.613 -0.797 2.661", "N 1.387 0.925 0.166", "Si 0.975 2.261 1.171", "O 1.523 -2.415 0.861", "N -2.040 -0.353 0.271", "O -0.177 -2.066 -1.029", "O -1.712 1.639 -1.752", "O 0.060 -0.178 -2.909", "H 0.778 0.673 -0.610", "H 1.858 2.243 2.363", "H 1.106 3.610 0.544", "H -0.442 2.106 1.583", "H -1.430 -1.103 -0.121", "H 0.881 -2.254 0.087", "H -3.006 -0.688 0.346", "H 2.361 0.776 -0.094", "H -1.702 -0.087 1.202", "H -1.997 0.465 -0.373", "H -0.448 -2.892 -1.458", "H -0.002 -1.409 -1.760", "H -1.365 2.516 -1.523", "H -2.502 1.815 -2.288", "H -0.525 0.538 -2.567", "H 0.929 0.235 -3.025"], "the products' complex": ["F -3.468 -1.563 -0.349", "Si -2.146 -1.044 0.590", "F -2.959 -1.447 1.954", "F -0.828 -0.536 1.548", "N 0.041 1.738 -1.003", "Si 0.207 0.971 -2.652", "O -1.129 -2.171 -0.109", "N 1.643 -1.851 0.127", "O -2.275 0.520 0.006", "O 0.787 1.072 3.029", "O 2.116 0.895 0.673", "H -0.021 2.764 -1.038", "H 1.425 1.544 -3.253", "H 0.323 -0.475 -2.394", "H -1.018 1.324 -3.394", "H 0.853 1.498 -0.377", "H -1.525 -2.718 -0.803", "H 0.610 -1.987 0.019", "H 1.982 -2.426 0.905", "H -0.828 1.390 -0.526", "H 1.860 -0.847 0.319", "H 2.119 -2.145 -0.732", "H -2.999 0.651 -0.624", "H 0.060 0.557 2.622", "H 0.402 1.938 3.233", "H 3.002 1.288 0.643", "H 1.764 1.057 1.586"], "intermediate 4": ["F 2.128 2.024 -1.071", "Si 1.124 0.808 -0.480", "F 2.358 -0.338 -0.451", "F -0.261 1.752 -0.598", "N 0.839 0.304 -2.374", "Si -0.136 -1.151 -2.814", "O -0.032 -0.620 -0.062", "N -1.007 1.870 2.441", "O 1.318 1.241 1.177", "O 0.835 -2.655 1.341", "O -2.461 -0.094 0.906", "H 1.776 0.215 -2.785", "H -0.072 -1.254 -4.292", "H 0.485 -2.341 -2.207", "H -1.531 -0.930 -2.394", "H -3.107 0.194 0.241", "H -2.869 -0.858 1.346", "H -1.002 1.738 3.458", "H -1.693 1.225 2.004", "H 0.440 1.129 -2.839", "H -1.267 2.840 2.232", "H -0.053 1.655 2.033", "H 2.009 0.750 1.643", "H 1.290 -3.307 0.784", "H 0.340 -1.389 0.473", "H 1.494 -2.398 2.006", "H -0.946 -0.411 0.282"], "saddle 4": ["F -1.593 -1.491 0.657", "Si -0.172 -1.365 -0.189", "F -1.050 -1.183 -1.600", "F 0.214 -2.942 -0.393", "N 0.694 -1.286 1.556", "Si -0.121 -2.042 2.980", "O 1.095 0.521 -3.354", "N -1.284 1.742 -2.369", "O 1.068 1.613 2.081", "O 1.105 -0.456 -0.733", "O -1.013 1.146 0.351", "H 0.881 -0.288 1.772", "H -1.206 -1.141 3.408", "H 0.904 -2.152 4.042", "H -0.604 -3.380 2.594", "H 1.019 -0.117 -4.083", "H -1.825 1.121 0.880", "H 1.632 -1.686 1.430", "H -0.434 1.353 -2.828", "H -1.376 2.738 -2.590", "H -1.204 1.606 -1.334", "H 1.858 1.076 -3.580", "H 0.897 1.985 2.961", "H 1.873 2.057 1.768", "H 1.069 -0.166 -1.669", "H -2.112 1.243 -2.712", "H -0.316 1.493 0.953"]}, "run_times": ["search by a learned potential (OrbMol-v2) plus a model of solvation (27 atoms): 651 s on 32 vCPUs (AMD EPYC).", "convergence of saddles, with the descents to their ends, by B3LYP-D4 in C-PCM water, in PySCF, 7 runs (27 atoms): 336 to 1,320 s each on 8 vCPUs (AMD EPYC, Intel Xeon).", "relaxation of the lowest candidates by B3LYP-D4 in C-PCM water, in PySCF, 6 runs (27 atoms): 413 to 559 s each on 8 vCPUs (AMD EPYC, Intel Xeon).", "vibrations by B3LYP-D4 in C-PCM water, in PySCF, 11 runs (27 atoms): 713 to 1,138 s each on 16 vCPUs (AMD EPYC, Intel Xeon).", "def2-TZVPD single points in PySCF, in four functionals in SMD water, and in ωB97M-V also in C-PCM and a vacuum, 18 runs (3 to 27 atoms): 18 to 1,029 s each on 4 vCPUs (AMD EPYC, Intel Xeon).", "search by a learned potential (OrbMol-v2) plus a model of solvation, 3 runs (17 to 27 atoms): 189 to 1,449 s each on 16 vCPUs (AMD EPYC, Intel Xeon).", "relaxed scan of a bond by B3LYP-D4 in C-PCM water, in PySCF (27 atoms): 1,257 s on 8 vCPUs (AMD EPYC).", "search by a learned potential (OrbMol-v2) plus a model of solvation, 4 runs (3 to 10 atoms): 10 to 213 s each on 4 vCPUs (AMD EPYC).", "relaxation of the lowest candidates by B3LYP-D4 in C-PCM water, in PySCF, 5 runs (3 to 17 atoms): 16 to 163 s each on 4 vCPUs (AMD EPYC).", "vibrations by B3LYP-D4 in C-PCM water, in PySCF, 5 runs (3 to 17 atoms): 7 to 412 s each on 4 vCPUs (AMD EPYC)."]}